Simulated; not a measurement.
{"formula": "Pd6Ag2BAs", "space_group": "R-3", "property": "Bader charges", "method": {"name": "r²SCAN, with Bader's analysis of the density", "program": "our DFT code", "known_error": "In our tests on over 100 crystals, our DFT code's and VASP's mean charges of an element differed by 0.01 e in the median, and by about 0.3 e at most, in perchlorates, where our DFT code's match a calculation with all the electrons."}, "notes": ["A Bader charge is not an oxidation state: in a salt it's usually smaller, and in an alloy it also counts how the atoms share the space.", "Our own script averages the atoms' charges, and gives any maximum of the density on a bond between two like atoms of a non-metal or metalloid to those atoms.", "Electrons between the atoms, as in an electride, count as an atom's unless the density has a maximum there."], "values": {"mean_charges_e": {"Pd": -0.11, "Ag": 0.15, "B": 0.29, "As": 0.06}, "mean_basin_volumes_Å3": {"Pd": 16.8, "Ag": 17.3, "B": 6.0, "As": 15.1}}, "structure": {"cell": {"a": 6.564, "c": 12.569}, "sites": [["Pd", "18f", 0.0417, 0.2723, 0.0982], ["Ag", "6c", 0, 0, 0.2877], ["B", "3a", 0, 0, 0], ["As", "3b", 0, 0, 0.5]], "relaxed_in": "r²SCAN", "starting_structure": "a calculated one from the Alexandria database"}, "ground_state": {"method": "r²SCAN", "program": "our DFT code", "energy_above_hull_meV_per_atom": 46, "magnetic_order": "none"}, "notes_on_the_results": {"notes": ["The remaining notes are on the crystal's structure and ground state.", "The crystal's relaxation began in space group P-1 with 10 atoms in the primitive cell, and ended within 0.03 Å of the higher symmetry of space group R-3."]}, "run_times": {"this_property": ["Our DFT code, r²SCAN single point with Bader charges (10 atoms, 640 k-points): 33 s on 16 vCPUs (AMD EPYC)."]}}